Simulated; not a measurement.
{"formula": "Ge3As2Te6", "space_group": "R3m", "property": "Seebeck coefficient against doping and temperature", "of": {"carriers": "electrons"}, "method": {"name": "Boltzmann equation at a constant relaxation time, on HSE06's bands with spin–orbit coupling, as our own script fitted them to its levels and r²SCAN's", "program": "The DFT code and BoltzTraP2 26.3.1", "known_error": "In our tests on five undoped semimetals at 300 K, it had the wrong sign in two, and missed the measured coefficients by 8 to 79 μV/K, while it gave another, Fe₂VAl, a false gap of about 1 eV. In later tests with the DFT code on ScAs and WSi₂, whose bands overlap by over 1 eV, it had the right signs, and missed their small coefficients by up to 7 μV/K. Our only test on a doped crystal whose bands overlap by over 0.1 eV in r²SCAN was Cu₃SbSe₄, which is really a semiconductor, and there it missed measured coefficients by up to 370 μV/K. Our checks add no k-points between the lines that a note describes, so a value can occasionally be off by several times what they show, above all where many bands cross near an edge, as in a supercell."}, "notes": ["Each mass is that of one parabolic band with as many electrons and the same conductivity or Seebeck coefficient. Those are of the electrons alone, and count the undoped crystal's own among them.", "The values without an axis are for grains of all orientations side by side.", "While one sign of carrier conducts, the coefficient depends on how the relaxation time changes with energy, and not on its length. The second set of values has scattering in proportion to the density of states, which in doped crystals missed measurements by more, nearly always falling short, and sometimes had the wrong sign. Among undoped semimetals it had the measured sign in CoSi, NbP, NbAs, TaAs and ScAs, but on r²SCAN's bands not in Fe₂VAl.", "Doping only moves the Fermi level in the static crystal's bands, which is crude at 10²¹ per cm³. Phonon drag and polarons are left out, and whether the crystal can be so doped or so heated isn't calculated."], "caution": "Some of these results are doubtful; see the notes after them.", "structure": {"cell": {"a": 4.1, "c": 62.439}, "sites": [["Ge", "3a", 0, 0, 0], ["Ge", "3a", 0, 0, 0.0969], ["Ge", "3a", 0, 0, 0.2733], ["As", "3a", 0, 0, 0.5476], ["As", "3a", 0, 0, 0.823], ["Te", "3a", 0, 0, 0.1855], ["Te", "3a", 0, 0, 0.3565], ["Te", "3a", 0, 0, 0.4644], ["Te", "3a", 0, 0, 0.6303], ["Te", "3a", 0, 0, 0.7403], ["Te", "3a", 0, 0, 0.9065]], "relaxed_in": "r²SCAN+rVV10", "starting_structure": "a calculated one from the Alexandria database"}, "values": {"net_doping_per_cm3": [1e+18, 1e+19, 1e+20, 1e+21], "seebeck_coefficient_microvolt_per_K": {"300 K": [46, 45, 19, -16], "600 K": [37, 35, 6, -51], "900 K": [20, 18, 2, -65]}, "seebeck_coefficient_with_scattering_by_density_of_states_microvolt_per_K": {"300 K": [32, 33, 38, 30], "600 K": [31, 32, 34, 19], "900 K": [30, 31, 32, 23]}, "seebeck_coefficient_by_axis_microvolt_per_K": {"a": {"300 K": [46, 45, 18, -15], "600 K": [34, 32, 4, -49], "900 K": [16, 15, -2, -63]}, "c": {"300 K": [48, 47, 26, -25], "600 K": [52, 50, 23, -66], "900 K": [41, 40, 22, -78]}}, "conductivity_over_relaxation_time_1e18_per_ohm_m_s": {"300 K": [20, 19, 15, 50], "600 K": [24, 24, 22, 47], "900 K": [29, 29, 28, 44]}, "conductivity_over_relaxation_time_by_axis_1e18_per_ohm_m_s": {"a": {"300 K": [26, 25, 19, 66], "600 K": [30, 30, 28, 61], "900 K": [37, 37, 36, 57]}, "c": {"300 K": [8.8, 8.5, 6.6, 19], "600 K": [11, 10, 9.4, 19], "900 K": [13, 13, 12, 18]}}, "undoped_seebeck_coefficient_microvolt_per_K": {"300 K": 46, "600 K": 37, "900 K": 20}, "undoped_seebeck_coefficient_with_scattering_by_density_of_states_microvolt_per_K": {"300 K": 31, "600 K": 31, "900 K": 30}, "undoped_seebeck_coefficient_by_axis_microvolt_per_K": {"a": {"300 K": 46, "600 K": 34, "900 K": 16}, "c": {"300 K": 48, "600 K": 52, "900 K": 42}}, "undoped_conductivity_over_relaxation_time_1e18_per_ohm_m_s": {"300 K": 20, "600 K": 24, "900 K": 29}, "undoped_conductivity_over_relaxation_time_by_axis_1e18_per_ohm_m_s": {"a": {"300 K": 26, "600 K": 30, "900 K": 37}, "c": {"300 K": 8.8, "600 K": 11, "900 K": 13}}, "undoped_carriers_of_each_sign_per_cm3": {"300 K": 5e+19, "600 K": 9.5e+19, "900 K": 1.6e+20}, "fermi_level_above_the_conduction_band_bottom_eV": {"300 K": [0.06, 0.06, 0.11, 0.32], "600 K": [0.06, 0.06, 0.1, 0.3], "900 K": [0.05, 0.06, 0.09, 0.27]}, "conductivity_mass_in_electron_masses": {"300 K": [0.34, 0.35, 0.42, 0.56], "600 K": [0.41, 0.41, 0.42, 0.6], "900 K": [0.49, 0.49, 0.5, 0.68]}, "seebeck_mass_in_electron_masses": {"300 K": [0.59, 0.6, 0.8, 0.54], "600 K": [0.92, 0.93, 1.0, 0.95], "900 K": [1.0, 1.0, 1.0, 1.0]}, "highest_power_factor_over_relaxation_time_1e10_W_per_m_K2_s": {"300 K": 13, "600 K": 15, "900 K": 19}, "doping_at_that_power_factor_per_cm3": {"300 K": 4e+20, "600 K": 6e+20, "900 K": 1e+21}, "seebeck_coefficient_at_that_power_factor_microvolt_per_K": {"300 K": -70, "600 K": -66, "900 K": -65}, "overlap_of_these_bands_eV": 0.15}, "ground_state": {"method": "r²SCAN+rVV10", "program": "dft", "energy_above_hull_meV_per_atom": 21, "magnetic_order": "none"}, "notes_on_the_results": {"notes": ["The bands are r²SCAN's, corrected by a fit to HSE06's own levels at 46 k-points. Near the edges the fit misses a point that is left out of it by about 16 meV, on average.", "The bands have an overlap of 0.15 eV, against an overlap of 0.15 eV in r²SCAN with spin–orbit coupling. A narrow gap or an overlap can change much with the method, and these results with it. HSE06 was made self-consistent on a thin k-mesh, which can widen a narrow gap by about 0.05 eV.", "The sums count the calculated bands' states within 1.2 eV of the band edges, with BoltzTraP2's limit on the Fermi function's argument (fd._FD_XMAX) set to 60. For the second set, our script finds the mean squared velocity at each energy in bins of 0.005 meV, on up to eight randomly shifted k-meshes.", "BoltzTraP2 interpolated the bands from 3,152 k-points that symmetry leaves distinct, and misses further points near the edges by about 1 meV. The crystal's lattice planes lie up to 20.8 Å apart, so each k-point near a band edge was put on a line of 16 across the zone, at right angles to those planes. As a check, the sums were repeated with lines of half as many, and with a Fourier series that is smoother from one line to the next, and on a coarser mesh of the interpolated bands, each time with other random shifts. That changes the given tables of Seebeck coefficients and conductivities by 3% or less, with a coefficient's size taken as at least 86 μV/K and at most 500.", "If the real crystal has a gap, even HSE06 may leave it too narrow or closed, since the structure was relaxed without one, which can move the bonds that set it.", "The undoped crystal's own electrons and holes change the coefficient by 10 μV/K or more up to 10²⁰ per cm³ at 300 K, up to 10²⁰ at 600 K and up to 10²¹ at 900 K, and the second set's often at heavier doping and lower temperature too. Those values, of which some even have their sign reversed, hang on the overlap, and on giving electrons and holes the same relaxation time.", "The undoped values hang on the overlap, and the coefficient above all on the assumption that electrons and holes have the same relaxation time.", "The highest power factor is sought among the dopings of 10¹⁷ to 10²¹ per cm³ that give the coefficient the carriers' own sign, and leave the Fermi level within 0.5 eV of the overlap. At 900 K it is still rising at one of those limits. At 300, 600 and 900 K its coefficient is under 100 μV/K in size, so the carriers' own conduction of heat would leave a poor thermoelectric.", "The remaining notes are on the crystal's structure and ground state.", "Spin–orbit coupling takes the ground state's density of states at the Fermi level from 0.08 to 0.05 per eV per atom."]}, "run_times": {"this_property": ["r²SCAN single point, 2 runs (11 atoms): 10 s (49 k-points) and 27 s (361 k-points) on 4 vCPUs (AMD EPYC).", "r²SCAN single point with band energies, 2 runs (11 atoms, 196 k-points): 11 s (bands at 111 k-points) and 38 s (bands at 267 k-points) on 16 vCPUs (AMD EPYC).", "r²SCAN single point with band energies, 2 runs (11 atoms, 196 k-points): 23 s (bands at 11 k-points) and 28 s (bands at 24 k-points) on 4 vCPUs (AMD EPYC).", "r²SCAN+SOC single point with band energies, 12 runs (11 atoms, 200 k-points): from 21 s (bands at 4 k-points) to 77 s (bands at 88 k-points) on 16 vCPUs (AMD EPYC), summing to 11 min.", "Gaussian-process model of a hybrid's correction to the bands, 4 runs: 4 to 7 s each on 4 vCPUs (AMD EPYC), summing to 21 s.", "HSE06+SOC single point with band energies, 4 runs (11 atoms, 16 k-points, light settings): from 3.0 min (bands at 9 k-points) to 4.0 min (bands at 12 k-points) on 32 vCPUs, summing to 14 min.", "r²SCAN+SOC single point with band energies, 29 runs (11 atoms, 200 k-points): from 2.7 min (bands at 90 k-points) to 8.6 min (bands at 89 k-points) on 16 vCPUs (Intel Xeon), summing to 1.7 h.", "BoltzTraP2, band interpolation and Boltzmann transport, 2 runs (11 atoms, 18 bands, 3,152 irreducible k-points): 2.9 to 3.4 min each on 16 vCPUs (AMD EPYC).", "BoltzTraP2, band interpolation and Boltzmann transport, 2 runs (11 atoms, 18 bands): 83 s (1,584 irreducible k-points) and 2.4 min (3,152 irreducible k-points) on 4 vCPUs (AMD EPYC).", "Together these used 40 vCPU-hours."]}}